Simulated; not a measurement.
{"film": "amorphous Ga–Zn oxide (Ga:Zn = 1:1)", "defect": "one added H", "series": "Added H atoms in amorphous Ga–Zn oxide (Ga:Zn = 1:1), from site to site", "method": "Plane-wave PAW DFT in our DFT code, at the one k-point (¼, ¼, ¼) and at the film's own fixed lattice. r²SCAN found the structures, with the middle of a smooth cutoff at 330 eV in the searches and then at 540 eV. HSE06, DD-PBE0 and HISS are single points at those structures, at 510 eV. DD-PBE0 has 1/ε∞ = 0.306 of exact exchange, by the film's calculated ε∞, and HISS is a double range-separated hybrid. An even number of electrons was relaxed without spin, and then tested for a lower magnetic state in r²SCAN, but in the hybrids only at saddles with a narrow gap. \"HSE06, relaxed\" is no single point, but has each structure converged again in HSE06. At each charge DFT relaxed starting structures about the site, and for a full shell that stayed there a learned potential proposed more. The lowest form at the site was taken, which needn't be the lowest in the cell. Where hops were searched, it then settled, step by step, into any lower minimum that it reaches with its electrons kept, either over less than 0.2 eV or, if that minimum is no hop away, by a way no higher than its lowest hop. Values are for the settled form unless they say otherwise. H was searched throughout one sphere, of radius 3.5 Å about an O, so its forms lie at different places. At +1 it's a hydroxyl. At −1 it was searched as H⁻ on metal, and separately as a hydroxyl beside two electrons that metals trap within 4.2 Å of the H, and a level takes the lower of those in each method unless it says otherwise. That second search mostly began by drawing two metals together as the O between them made way. It had no learned potential, hops or settling, so how fast its form arises is unknown, and charge 0 wasn't started from it. A hop moves an O or H by over 1.5 Å to another site, or changes what an H is bonded to. It keeps any trapped electrons at every minimum and saddle on its way, and in r²SCAN has a barrier back of at least 0.15 eV. Its barrier is r²SCAN's highest saddle over the start, with no zero-point energy or correction for images. Where it has several, those within 0.1 eV of that one were tested too, and some lower ones, as where its prefactor is large. Its rate adds the waiting time over any of them that lengthens the wait by a quarter or more in some method. An untested one may still be the slowest. A rate is along that one way, and counts no time in any minimum but the start. A hop's end may fall further. A single hop may be undone, so these aren't the activation energies of diffusion. Climbing-image nudged elastic bands (NEBs) ran towards the likeliest neighbouring minima. A saddle was sought at each hump, and any that converged was relaxed down both sides, until saddles, or NEBs with no hump, joined the two ends, or a few rounds had run. The lowest hops found are given, with each sort of end in turn. Rates are from harmonic transition-state theory with quantum modes and no thermal expansion, times Skodje and Truhlar's tunnelling factor for a parabolic barrier. A prefactor is one saddle's rate divided by exp(−barrier/kT), so it includes the zero-point energy, which the barrier leaves out. Every method's rate has r²SCAN's prefactor, in which any other mode within 15 cm⁻¹ of zero counts as 15. The modes are the whole cell's, at the lower cutoff. Structures and charges are r²SCAN's. In, Ga and Zn count as bonded to O within 2.65, 2.35 and 2.5 Å, and to H within 2.45, 2.2 and 2.25. A bond to O is broken or made if it passes that by 0.15 Å on both sides. Coordinates are in Å from the O, the vacant site, the H or the middle of two H.", "film's_making": "The film is modelled by 8 cubic, periodic and stoichiometric cells of 162 atoms, with no surface and no hydrogen of their own. A learned potential cooled each from a melt, at 10 K/ps from 1,900 to 700 K, at no pressure. r²SCAN relaxed the cells to zero pressure, though a cube keeps a shear stress of about 1 GPa, and aged them: it put a vacancy (neutral, and +2) or a proton at each O, or a hydride beside each metal atom, relaxed, undid that and relaxed again, and kept any form that was over 0.04 eV lower with no O–O or metal–metal bond. A wider search can still find lower ones. A sputtered or ALD film isn't made so, and its structure may differ.", "known_errors": "At 34 sites r²SCAN's search was repeated with twice the effort and another seed. Of their 50 lowest barriers, 37 stayed within 0.05 eV. The rest moved by a median of 24%, and three several-fold, mostly as the defect began in another form. At the full cutoff and with opposite finite differences, 12 hops' r²SCAN prefactors moved by 0.08 of a decade (root mean square; 20%), but the harmonic approximation itself wasn't tested. Converged again in cells eight times as large, in r²SCAN at the lower cutoff, 61 barriers moved by 0.10 eV (root mean square; 12% of their mean), and most where the defect rearranges the film widely. Nine more had saddles whose filled level lay over r²SCAN's conduction edge or within 0.3 eV of it, and at least four of those ionised. Even with their electrons kept at the defect, the nine fell by 25% on average (17% in HSE06 at those structures), and two by over 75%. At the same structures, 31 r²SCAN barriers differed in VASP by 0.05 eV (root mean square; 6%). Against the RPA at the same structures, 36 barriers of defects with H were on average 12% lower in r²SCAN, and 7 to 8% in HSE06 and DD-PBE0, while HISS's scattered by 12%. For 24 of bare vacancies, the root mean square difference was 5% in HSE06 and DD-PBE0, 10% in r²SCAN and 14% in HISS. ", "lab_check": "We found no measurement of single hops in a film, or of H⁻'s, so only H⁺'s long-range diffusion was tested. For H⁺ in crystalline In₂O₃, HSE06's diffusivity at 450 °C was 6 times the measured one, within our bar of 30 times, but its activation energy was 44% (0.21 eV) too high, which misses our bar of 25%. In amorphous InGaZnO₄, HSE06's diffusivity (a geometric mean of eight cells) was off from four measured ones by a factor of 12 (from the logarithms' root mean square), within the bar of 30, being about 12 times too low at 100 °C and 19 times too high at 400. Its activation energy was 54% (0.44 eV) over the slope through those four, which misses the bar of 25%, and the other methods' were 46 to 68% over. The search was widened after the first comparison, in which HSE06 had a factor of 14 and 61%. The four are from one study, by way of a later paper's figure, of films rich in H whose ratio we took to be 1:1:1, and don't lie on one line: deuterium's slope up to 200 °C is 0.89 eV, and H's from 300 °C is 1.29. In crystalline ZnO, where we set no bar as measured slopes disagree, HSE06's diffusivity at 300 °C was about 85 times two measured ones, which traps may lower. Models of films' anneals and transistors' drift that were built on like calculations have missed their tests against measurements.", "cell": {"atoms": "Ga36 Zn36 O90", "side_Å": 12.66, "film's_density_g/cm³": 5.17}, "site": "cell 6, site 107, an O that was chosen at random, apart from its cell's others", "charges": [{"charge": "+1", "start": {"hydrogen_is": "a hydroxyl", "hydrogen": [{"nearest_O_Å": 0.971, "next_O_Å": 2.16, "between_those_O_Å": 3.1, "nearest_O's_metals": "Ga at 1.85 Å (4 O), Zn at 1.97 Å (4 O)", "Bader_charge_e": 0.62}]}, "search": "20 relaxations at neighbouring places, 37 NEBs and 44 saddles", "hops": [{"hop": "the proton moves to another O", "saddles_on_the_way": 2, "at_the_highest": "a rearrangement on the way", "H_moves_Å": [1.19], "film's_change": {"furthest_move": "Ga by 0.98 Å", "move_over_0.5_Å": "1 Ga, 2 Zn and 1 O", "bonds_broken": "2 Ga–O and 2 Zn–O", "bonds_made": "1 Ga–O and 2 Zn–O"}, "saddle": {"its_unstable_mode_moves_most": "Ga", "hydrogen": [{"nearest_O_Å": 0.989, "next_O_Å": 1.93, "between_those_O_Å": 2.88, "nearest_O's_metals": "Ga at 1.91 Å (4 O), Zn at 2.07 Å (4 O), Ga at 2.23 Å (4 O)", "Bader_charge_e": 0.62}], "moving_O's_metals": "Ga at 1.84 Å (4 O), Zn at 1.98 Å (4 O), Zn at 2.11 Å (4 O)", "atoms_within_3.5_Å_of_the_moving_O_xyz": "O 0.00 0.00 0.00; Ga 1.79 -0.41 0.09; Zn -1.33 -1.09 0.98; Zn -0.69 1.69 1.05; Ga -1.11 -0.23 -2.22; O 0.08 1.03 -2.67; O -2.45 0.62 1.43; O 2.20 -1.34 -1.54; O 2.90 1.03 -0.30; O -1.36 2.79 -0.38; O -0.79 -2.05 -2.24; O -0.50 -2.27 2.21; O 2.44 -1.53 1.43; O 0.03 1.62 2.78; Ga -0.45 2.64 -1.95; O -2.70 0.55 -1.88; O -2.80 -1.86 0.03; Zn 1.81 0.10 -2.84", "imaginary_wavenumber_cm⁻¹": 90}, "end": {"hydrogen_is": "a hydroxyl", "hydrogen": [{"nearest_O_Å": 0.977, "next_O_Å": 1.98, "between_those_O_Å": 2.88, "nearest_O's_metals": "Ga at 1.86 Å (4 O), Zn at 1.99 Å (4 O)", "Bader_charge_e": 0.62}]}, "end_over_the_start_eV": {"r²SCAN": 0.23, "HSE06": 0.27, "DD-PBE0": 0.31, "HISS": 0.34, "HSE06, relaxed": 0.27}, "barrier_eV": {"r²SCAN": 0.39, "HSE06": 0.45, "DD-PBE0": 0.5, "HISS": 0.57, "HSE06, relaxed": 0.45}, "barrier's_range_across_methods": {"eV": 0.18, "percent_of_their_mean": 38}, "zero-point_change_eV": -0.03, "rates": {"100 °C": {"prefactor_THz": 3.1, "log10_of_the_rate_per_second": {"r²SCAN": 7.2, "HSE06": 6.4, "DD-PBE0": 5.7, "HISS": 4.8, "HSE06, relaxed": 6.4}, "range_in_decades": 2.4, "H's_rate_over_D's": 1.0}, "250 °C": {"prefactor_THz": 2.6, "log10_of_the_rate_per_second": {"r²SCAN": 8.6, "HSE06": 8.1, "DD-PBE0": 7.6, "HISS": 6.9, "HSE06, relaxed": 8.0}, "range_in_decades": 1.7, "H's_rate_over_D's": 1.0}, "400 °C": {"prefactor_THz": 2.3, "log10_of_the_rate_per_second": {"r²SCAN": 9.4, "HSE06": 9.0, "DD-PBE0": 8.6, "HISS": 8.1, "HSE06, relaxed": 9.0}, "range_in_decades": 1.3, "H's_rate_over_D's": 1.0}}}, {"hop": "the proton moves to another O", "saddles_on_the_way": 2, "H_moves_Å": [2.36], "film's_change": {"furthest_move": "Zn by 1.15 Å", "move_over_0.5_Å": "3 Zn and 1 O", "bonds_broken": "1 Ga–O and 4 Zn–O", "bonds_made": "2 Ga–O and 5 Zn–O"}, "saddle": {"its_unstable_mode_moves_most": "O", "hydrogen": [{"nearest_O_Å": 1.145, "next_O_Å": 1.31, "between_those_O_Å": 2.46, "nearest_O's_metals": "Ga at 1.87 Å (4 O), Ga at 1.89 Å (4 O)", "Bader_charge_e": 0.63}], "moving_O's_metals": "Ga at 1.84 Å (4 O), Zn at 1.95 Å (5 O)", "atoms_within_3.5_Å_of_the_moving_O_xyz": "O 0.00 0.00 0.00; H 0.41 0.49 1.15; Ga -1.83 -0.10 0.17; Zn 0.96 1.41 -0.94; O 0.78 0.90 2.15; Zn 0.17 -1.18 -2.26; O -2.39 1.64 0.10; O 0.36 0.67 -2.81; O -2.72 -0.99 -1.21; O 3.06 0.70 -0.23; O 1.91 -2.00 -1.71; O -0.09 3.18 -0.79; O -2.72 -1.17 1.45; O 0.32 -3.40 0.52"}, "end": {"hydrogen_is": "a hydroxyl", "hydrogen": [{"nearest_O_Å": 0.991, "next_O_Å": 1.77, "between_those_O_Å": 2.75, "nearest_O's_metals": "Ga at 1.90 Å (4 O), Ga at 1.93 Å (4 O)", "Bader_charge_e": 0.63}]}, "end_over_the_start_eV": {"r²SCAN": 0.41, "HSE06": 0.45, "DD-PBE0": 0.49, "HISS": 0.57, "HSE06, relaxed": 0.45}, "barrier_eV": {"r²SCAN": 0.64, "HSE06": 0.67, "DD-PBE0": 0.72, "HISS": 0.8, "HSE06, relaxed": 0.67}, "barrier's_range_across_methods": {"eV": 0.16, "percent_of_their_mean": 23}, "notes": ["It has no rates, as the start or the saddle has another imaginary mode, or the saddle none."]}, {"hop": "the proton moves to another O", "saddles_on_the_way": 2, "H_moves_Å": [3.42], "film's_change": {"furthest_move": "Zn by 0.88 Å", "move_over_0.5_Å": "2 Zn", "bonds_broken": "2 Zn–O", "bonds_made": "2 Zn–O"}, "saddle": {"its_unstable_mode_moves_most": "H", "hydrogen": [{"nearest_O_Å": 1.1, "next_O_Å": 1.36, "between_those_O_Å": 2.42, "nearest_O's_metals": "Ga at 1.91 Å (4 O), Zn at 1.94 Å (4 O), Zn at 2.04 Å (5 O)", "Bader_charge_e": 0.62}], "atoms_within_3.5_Å_of_the_moving_H_xyz": "H 0.00 0.00 0.00; O 0.36 0.15 -1.03; O -0.24 -0.62 1.19; Zn 0.59 -1.86 -0.82; Zn 0.96 0.55 2.10; Ga -1.15 0.26 -2.20; O 0.12 2.40 1.33; Zn 2.02 0.92 -1.68; Zn -1.75 2.12 0.62; Ga -1.92 -0.74 1.93; O -2.13 1.45 -1.15; O -1.59 -1.47 -1.84; O 1.94 -2.56 0.38; O -2.29 1.05 2.18; Ga 0.92 3.33 -0.13; O -3.06 -1.49 0.69; O 2.42 2.45 -0.52", "imaginary_wavenumber_cm⁻¹": 199}, "end": {"hydrogen_is": "a hydroxyl", "hydrogen": [{"nearest_O_Å": 0.968, "next_O_Å": 2.22, "between_those_O_Å": 3.16, "nearest_O's_metals": "Zn at 1.97 Å (4 O), Ga at 1.97 Å (5 O), Zn at 2.18 Å (5 O)", "Bader_charge_e": 0.57}]}, "end_over_the_start_eV": {"r²SCAN": 0.29, "HSE06": 0.31, "DD-PBE0": 0.32, "HISS": 0.33, "HSE06, relaxed": 0.31}, "barrier_eV": {"r²SCAN": 0.67, "HSE06": 0.69, "DD-PBE0": 0.7, "HISS": 0.75, "HSE06, relaxed": 0.69}, "barrier's_range_across_methods": {"eV": 0.09, "percent_of_their_mean": 12}, "zero-point_change_eV": -0.08, "rates": {"100 °C": {"prefactor_THz": 83.0, "log10_of_the_rate_per_second": {"r²SCAN": 4.9, "HSE06": 4.6, "DD-PBE0": 4.4, "HISS": 3.7, "HSE06, relaxed": 4.6}, "range_in_decades": 1.2, "H's_rate_over_D's": 2.3}, "250 °C": {"prefactor_THz": 39.0, "log10_of_the_rate_per_second": {"r²SCAN": 7.2, "HSE06": 7.0, "DD-PBE0": 6.8, "HISS": 6.3, "HSE06, relaxed": 7.0}, "range_in_decades": 0.8, "H's_rate_over_D's": 1.8}, "400 °C": {"prefactor_THz": 26.0, "log10_of_the_rate_per_second": {"r²SCAN": 8.4, "HSE06": 8.3, "DD-PBE0": 8.1, "HISS": 7.8, "HSE06, relaxed": 8.3}, "range_in_decades": 0.6, "H's_rate_over_D's": 1.6}}}]}, {"charge": "−1", "start": {"hydrogen_is": "H on metal", "hydrogen": [{"nearest_O_Å": 2.407, "its_metals": "Zn at 1.66 Å (4 O), Ga at 1.76 Å (4 O)", "Bader_charge_e": -0.47}]}, "search": "43 relaxations at neighbouring places, 22 NEBs and 27 saddles", "ionising": "It can give electrons to the conduction band, as it becomes a hydroxyl. In r²SCAN the lowest such way found has its top 1.09 eV over the start. That is only an upper bound, and has no rate, since the band lies well over its true edge at this k-point.", "hops": [{"hop": "H moves among the metals", "saddles_on_the_way": 2, "at_the_highest": "a rearrangement on the way", "H_moves_Å": [3.34], "film's_change": {"furthest_move": "Zn by 1.32 Å", "move_over_0.5_Å": "1 Zn and 1 O", "bonds_broken": "1 Zn–O", "bonds_made": "1 Ga–O"}, "saddle": {"its_unstable_mode_moves_most": "Zn", "hydrogen": [{"nearest_O_Å": 2.424, "its_metals": "Ga at 1.67 Å (4 O)", "Bader_charge_e": -0.48}], "atoms_within_3.5_Å_of_the_moving_H_xyz": "H 0.00 0.00 0.00; Ga -0.36 -1.43 -0.78; O -0.23 -0.40 -2.38; Zn -1.09 2.23 -0.32; O -0.26 -0.55 2.45; Zn 1.16 0.88 -2.07; O 1.13 -2.34 -0.01; O 0.87 2.37 -0.63; Zn 1.39 -1.33 1.76; O -1.89 -1.83 0.21; O 2.59 -0.12 0.92; O -2.44 1.11 -0.94; Ga -1.63 -1.64 2.01; Ga -0.75 1.17 2.78; Ga 1.61 2.46 1.09; O -1.23 2.55 1.62; Zn 2.90 -1.43 -0.56; O 1.07 1.73 2.70; Zn -1.98 0.54 -2.78", "imaginary_wavenumber_cm⁻¹": 69}, "end": {"hydrogen_is": "H on metal", "hydrogen": [{"nearest_O_Å": 2.454, "its_metals": "Zn at 1.67 Å (3 O), Ga at 1.88 Å (4 O)", "Bader_charge_e": -0.47}]}, "end_over_the_start_eV": {"r²SCAN": 0.28, "HSE06": 0.27, "DD-PBE0": 0.24, "HISS": 0.2, "HSE06, relaxed": 0.27}, "barrier_eV": {"r²SCAN": 0.52, "HSE06": 0.53, "DD-PBE0": 0.51, "HISS": 0.52, "HSE06, relaxed": 0.53}, "barrier's_range_across_methods": {"eV": 0.02, "percent_of_their_mean": 4}, "zero-point_change_eV": -0.01, "rates": {"100 °C": {"prefactor_THz": 2.2, "log10_of_the_rate_per_second": {"r²SCAN": 5.3, "HSE06": 5.2, "DD-PBE0": 5.4, "HISS": 5.3, "HSE06, relaxed": 5.1}, "range_in_decades": 0.3, "H's_rate_over_D's": 1.3}, "250 °C": {"prefactor_THz": 1.9, "log10_of_the_rate_per_second": {"r²SCAN": 7.3, "HSE06": 7.2, "DD-PBE0": 7.3, "HISS": 7.2, "HSE06, relaxed": 7.1}, "range_in_decades": 0.2, "H's_rate_over_D's": 1.2}, "400 °C": {"prefactor_THz": 1.8, "log10_of_the_rate_per_second": {"r²SCAN": 8.4, "HSE06": 8.3, "DD-PBE0": 8.4, "HISS": 8.3, "HSE06, relaxed": 8.3}, "range_in_decades": 0.1, "H's_rate_over_D's": 1.1}}}, {"hop": "H moves among the metals", "saddles_on_the_way": 2, "H_moves_Å": [3.72], "film's_change": {"furthest_move": "O by 0.87 Å", "move_over_0.5_Å": "1 O", "bonds_broken": "1 Zn–O", "bonds_made": "1 Ga–O"}, "saddle": {"its_unstable_mode_moves_most": "H", "hydrogen": [{"nearest_O_Å": 2.255, "its_metals": "Ga at 1.71 Å (4 O), Zn at 1.88 Å (3 O), Zn at 2.03 Å (4 O)", "Bader_charge_e": -0.46}], "atoms_within_3.5_Å_of_the_moving_H_xyz": "H 0.00 0.00 0.00; Ga -1.41 -0.95 -0.13; Zn 1.80 -0.53 0.11; Zn -0.04 1.56 -1.30; O -1.58 0.41 -1.56; O -0.38 -1.99 1.17; O 1.54 0.55 1.72; O 1.74 0.46 -1.60; Zn 0.25 -0.61 2.48; O -1.41 0.42 2.78; O -0.36 3.13 0.12; O -3.02 -0.94 0.82; O -2.06 -2.37 -1.29; Zn 1.08 -3.23 0.66; O 2.69 -2.15 0.62", "imaginary_wavenumber_cm⁻¹": 125}, "end": {"hydrogen_is": "H on metal", "hydrogen": [{"nearest_O_Å": 2.368, "its_metals": "Zn at 1.69 Å (3 O), Ga at 1.79 Å (4 O)", "Bader_charge_e": -0.44}]}, "end_over_the_start_eV": {"r²SCAN": 0.47, "HSE06": 0.53, "DD-PBE0": 0.54, "HISS": 0.61, "HSE06, relaxed": 0.53}, "barrier_eV": {"r²SCAN": 0.84, "HSE06": 0.89, "DD-PBE0": 0.91, "HISS": 1.0, "HSE06, relaxed": 0.89}, "barrier's_range_across_methods": {"eV": 0.16, "percent_of_their_mean": 18}, "zero-point_change_eV": -0.06, "rates": {"100 °C": {"prefactor_THz": 62.0, "log10_of_the_rate_per_second": {"r²SCAN": 2.5, "HSE06": 1.8, "DD-PBE0": 1.5, "HISS": 0.3, "HSE06, relaxed": 1.8}, "range_in_decades": 2.2, "H's_rate_over_D's": 1.3}, "250 °C": {"prefactor_THz": 47.0, "log10_of_the_rate_per_second": {"r²SCAN": 5.6, "HSE06": 5.1, "DD-PBE0": 4.9, "HISS": 4.1, "HSE06, relaxed": 5.1}, "range_in_decades": 1.6, "H's_rate_over_D's": 1.2}, "400 °C": {"prefactor_THz": 41.0, "log10_of_the_rate_per_second": {"r²SCAN": 7.4, "HSE06": 7.0, "DD-PBE0": 6.8, "HISS": 6.2, "HSE06, relaxed": 7.0}, "range_in_decades": 1.2, "H's_rate_over_D's": 1.1}}}], "notes": ["It also shifts to and from a neighbouring place, over less than 0.2 eV and with too low a barrier back to count as a hop."]}], "note_on_the_runs": "A run of rough relaxations has up to four, with the time of all and the steps of the longest.", "run_times": ["rough r²SCAN relaxations of a search, in our DFT code, 17 runs (163 atoms): 178 to 2,802 s each on 4 vCPUs (AMD EPYC, Intel Xeon).", "rough r²SCAN bands, with their saddles and descents, in our DFT code, 59 runs (163 atoms): 196 to 3,976 s each on 4 vCPUs (AMD EPYC, Intel Xeon).", "r²SCAN saddle search and single point, in our DFT code, 6 runs (163 atoms): 208 to 706 s each on 8 vCPUs (AMD EPYC, Intel Xeon).", "single points in HSE06, DD-PBE0, HISS, with the search for lower states, in our DFT code, 10 runs (163 atoms): 40 to 65 s each on one H100.", "HSE06 saddle search and single point, in our DFT code, 5 runs (163 atoms): 23 to 44 s each on one H100.", "r²SCAN relaxation and single point, in our DFT code, 5 runs (163 atoms): 175 to 420 s each on 8 vCPUs (AMD EPYC, Intel Xeon).", "HSE06 relaxation and single point, in our DFT code, 5 runs (163 atoms): 23 to 35 s each on one H100.", "the whole cell's rough r²SCAN force constants, by finite differences, in our DFT code, 8 runs (163 atoms): 155 to 209 s each on one H100.", "single points in r²SCAN, HSE06, DD-PBE0, HISS, with the search for lower states, in our DFT code, 2 runs (163 atoms): 43 to 46 s each on one H100."]}